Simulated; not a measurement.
{"formula": "ScRhZn2", "space_group": "I4/mmm", "property": "electric field gradients and quadrupole couplings", "method": {"name": "r²SCAN", "program": "dft", "known_error": "In our tests on 74 crystals, 83 quadrupole couplings of various elements lay typically 10% from the measured ones, and within 25% four times in five, though small ones can be far off."}, "notes": ["The gradients are for atoms at rest. Vzz is the tensor's principal value of largest size. A coupling is the size of eQVzz/h, for the isotope's tabulated quadrupole moment Q (Stone, IAEA, INDC(NDS)-0833, 2021)."], "caution": "Some of these results are doubtful; see the notes after them.", "values": {"sites": {"Sc": {"Vzz_1e21_V_per_m2": 4.87, "asymmetry": 0.0, "Vzz_axis": "along c", "isotope": "45Sc", "quadrupole_coupling_size_MHz": 25.9, "highest_NQR_line_MHz": 5.55}, "Rh": {"Vzz_1e21_V_per_m2": -1.1, "asymmetry": 0.0}, "Zn": {"Vzz_1e21_V_per_m2": -4.45, "asymmetry": 0.0, "isotope": "67Zn", "quadrupole_coupling_size_MHz": 13.1, "highest_NQR_line_MHz": 3.94}}}, "structure": {"cell": {"a": 3.872, "c": 8.088}, "sites": [["Sc", "2a", 0, 0, 0], ["Rh", "2b", 0, 0, 0.5], ["Zn", "4d", 0, 0.5, 0.25]], "relaxed_in": "r²SCAN", "starting_structure": "a calculated one from the Alexandria database"}, "ground_state": {"method": "r²SCAN", "program": "dft", "energy_above_hull_meV_per_atom": 58, "magnetic_order": "none"}, "notes_on_the_results": {"notes": ["At Rh and Zn, a coarser mesh of k-points may change the gradient by up to a quarter, or by 0.04 × 10²¹ V/m² where it is small."]}, "run_times": {"this_property": ["r²SCAN single point with electric field gradients (4 atoms, 18,000 k-points): 19 s on 16 vCPUs (AMD EPYC).", "r²SCAN single point with electric field gradients (4 atoms, 6,615 k-points): 28 s on 4 vCPUs (AMD EPYC).", "Together these used 6.9 vCPU-minutes."]}}